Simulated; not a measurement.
{"formula": "MnFe2O4", "space_group": "Fd-3m", "property": "the gap in a hybrid made for molecules, with unscreened exchange at long range", "method": {"name": "a long-range corrected hybrid, starting from the crystal as relaxed in r²SCAN+U (U = 1.7 eV on Mn and 2.5 eV on Fe)", "program": "dft", "settings": {"hybrid": "LC-wPBE"}, "run_in": "LC-ωPBE", "as_run": ["The DFT code calculated the crystal as relaxed in r²SCAN+U, with no atom moved and in its magnetic order, in LC-ωPBE, which has no exact exchange at short range and 100% at long range, on PBE."], "in_general": "CAM-B3LYP (Yanai et al., 2004) and LC-ωPBE (Vydrov and Scuseria, 2006) lack a crystal's screening. Spin–orbit coupling and zero-point motion are left out. Allowing for those, in our tests CAM-B3LYP's gaps were 1 to 3 eV too wide in semiconductors and main-group oxides, and LC-ωPBE's 4 to 5, reaching 5 and 7 with partly filled d shells. CAM-B3LYP was within about 1 eV in alkali halides and alkaline-earth fluorides. The DFT code gives the levels and the moments. Our own scripts find the band edges, taking levels between the k-mesh's points from a like hybrid of shorter range.", "caveats": ["It is calculated as a normal spinel, with all the Mn on the tetrahedral sites. Real samples are partly inverted."]}, "notes": ["The DFT code calculated the crystal as relaxed in r²SCAN+U, with no atom moved and in its magnetic order, in LC-ωPBE, which has no exact exchange at short range and 100% at long range, on PBE."], "values": {"band_gap_by_LC-ωPBE_in_eV": 6.54}, "structure": {"origin_choice": 2, "cell": {"a": 8.532}, "sites": [["Mn", "8a", 0.125, 0.125, 0.125], ["Fe", "16d", 0.5, 0.5, 0.5], ["O", "32e", 0.2613, 0.2613, 0.2613]], "relaxed_in": "r²SCAN+U (U = 1.7 eV on Mn and 2.5 eV on Fe)", "starting_structure": "a measured one from the Crystallography Open Database"}, "notes_on_the_results": {"notes": ["Band gap (LC-ωPBE): 6.54 eV, direct, at Γ. Both edges belong to the minority spin. r²SCAN+U's own gap is 1.03 eV, and direct.", "Moments in LC-ωPBE: Mn 3.97 (3.93 before), Fe 4.05 (3.99 before), O 0.25 (0.26 before) μB, with a net moment of 5.00 μB per formula unit."]}, "run_times": {"this_calculation": ["LC-ωPBE single point (14 atoms, 4×4×4 k-mesh, spin-polarised): 58 s on 16 vCPUs (Intel Xeon)."]}}